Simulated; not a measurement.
{"material": "amorphous Sr₀.₇Al₀.₃O₀.₈₄N₀.₂₁ on 4H-SiC", "family": "amorphous insulators on GaN and silicon carbide", "design": {"channel": "4H-SiC", "host": "Sr", "guest": "Al", "share": 0.3, "nitrogen": 0.2}, "what": "one periodic stack of amorphous Sr₀.₇Al₀.₃O₀.₈₄N₀.₂₁ and 4H-SiC(0001), with two interfaces", "formula": "Al15Sr35C120H24N13O50Si120", "method": "Quenched from the melt with the learned potential PET-MAD, and partly relaxed in r²SCAN with the channel's inner planes held. The barriers use this stack's line-up, HSE06 edges for the channel, and dielectric-dependent PBE0 edges for the vibrating glass. The channel is two mirrored halves, whose backs are capped with hydrogen and face each other across a gap.", "check_against_measurements": {"summary": "Barriers for holes were compared with 18 photoemission values from three groups, mostly of simple oxides on GaN. A change of insulator within one group's values was 0.63 eV off, against 1.03 eV for predicting no change, but among the metal oxides alone it was hardly better than predicting no change. Barriers for electrons failed the same check (1.6 eV off, no better than no change), and oxynitrides, the interface's own dipole and the other properties are unchecked.", "properties": {"barrier for holes": {"bar": "missed, with an error in a change of 0.63 eV, where 0.5 was allowed and predicting no change gives 1.03", "least_change_taken_as_resolved": "0.65 eV"}}, "failed": {"barrier for electrons": "an error in a change of 1.63 eV, against a bar of 0.50 and 1.60 for predicting no change"}}, "known_limit": "Against 12 measured cases on GaN and SiC, ten of this method's conduction edges were within about 0.8 eV, as often high as low. MgO's was about 3 eV too low, and that of an oxide of Al and Ti 1.5 eV too high. So a change in the barrier for electrons between insulators was no better than predicting none.", "caveats": ["By our own rule, a cell is partly crystallised if its cations' strongest Bragg peak is over half a perfect crystal's. Glassy ones have 0.15 to 0.4 of it, and some lie between.", "The hybrid's gaps of these glasses can miss those of real films by about 2 eV either way. Silica's is 9.9 eV against a measured 8.9 (Afanas'ev and Stesmans, 2000), and MgO's barriers on GaN are 2.3 eV for holes and 0.1 for electrons, against a measured 1.2 and 2.8 (Supardan and colleagues, 2019)."], "quench_ps": 13.8, "partly_crystallised": false, "strongest_bragg_peak_of_the_cations": 0.162, "barriers_ev": {"electrons": -0.098, "holes": 0.065}, "r2scan_gap_at_one_k_point_ev": 0.86, "largest_force_left_ev_angstrom": 0.102, "structure_from_learned_potential": {"lattice_angstrom": [[9.228, 5.328, 0.0], [-9.228, 5.328, 0.0], [0.0, 0.0, 49.869]], "sites_fractional": [["Si", 0.9997, 0.5053, 0.5547], ["Si", 0.166, 0.8366, 0.5513], ["Si", 0.9969, 0.0052, 0.5504], ["Si", 0.1752, 0.3448, 0.5507], ["Si", 0.3338, 0.6736, 0.5503], ["Si", 0.3329, 0.1698, 0.5492], ["Si", 0.5036, 0.5047, 0.5528], ["Si", 0.6642, 0.8378, 0.5498], ["Si", 0.4994, 0.0035, 0.5501], ["Si", 0.6655, 0.3353, 0.5431], ["Si", 0.8338, 0.673, 0.5427], ["Si", 0.8386, 0.1743, 0.5494], ["C", 0.1628, 0.6691, 0.5377], ["C", 0.3338, 0.0033, 0.5367], ["C", 0.1659, 0.1705, 0.5379], ["C", 0.3397, 0.5062, 0.5369], ["C", 0.5019, 0.8403, 0.5367], ["C", 0.4999, 0.3374, 0.537], ["C", 0.6658, 0.6709, 0.5373], ["C", 0.8324, 0.0041, 0.5366], ["C", 0.669, 0.17, 0.5371], ["C", 0.8332, 0.5037, 0.5372], ["C", 0.0005, 0.8394, 0.5372], ["C", 0.0039, 0.3409, 0.5383], ["Si", 0.166, 0.6663, 0.5001], ["Si", 0.3331, 0.9994, 0.4993], ["Si", 0.166, 0.1674, 0.4996], ["Si", 0.3342, 0.501, 0.4997], ["Si", 0.4998, 0.8345, 0.4993], ["Si", 0.4989, 0.334, 0.4986], ["Si", 0.6652, 0.6673, 0.4987], ["Si", 0.8334, 0.001, 0.4991], ["Si", 0.6666, 0.1661, 0.4985], ["Si", 0.8345, 0.5006, 0.4982], ["Si", 0.0009, 0.8351, 0.4986], ["Si", 0.0022, 0.3358, 0.5], ["C", 0.1667, 0.5, 0.4865], ["C", 0.3333, 0.8333, 0.4865], ["C", 0.1667, 1.0, 0.4865], ["C", 0.3333, 0.3333, 0.4865], ["C", 0.5, 0.6667, 0.4865], ["C", 0.5, 0.1667, 0.4865], ["C", 0.6667, 0.5, 0.4865], ["C", 0.8333, 0.8333, 0.4865], ["C", 0.6667, 1.0, 0.4865], ["C", 0.8333, 0.3333, 0.4865], ["C", 0.0, 0.6667, 0.4865], ["C", 0.0, 0.1667, 0.4865], ["Si", 0.1667, 0.5, 0.4485], ["Si", 0.3333, 0.8333, 0.4485], ["Si", 0.1667, 1.0, 0.4485], ["Si", 0.3333, 0.3333, 0.4485], ["Si", 0.5, 0.6667, 0.4485], ["Si", 0.5, 0.1667, 0.4485], ["Si", 0.6667, 0.5, 0.4485], ["Si", 0.8333, 0.8333, 0.4485], ["Si", 0.6667, 1.0, 0.4485], ["Si", 0.8333, 0.3333, 0.4485], ["Si", 0.0, 0.6667, 0.4485], ["Si", 0.0, 0.1667, 0.4485], ["C", 0.1667, 0.6667, 0.4359], ["C", 0.3333, 0.0, 0.4359], ["C", 0.1667, 0.1667, 0.4359], ["C", 0.3333, 0.5, 0.4359], ["C", 0.5, 0.8333, 0.4359], ["C", 0.5, 0.3333, 0.4359], ["C", 0.6667, 0.6667, 0.4359], ["C", 0.8333, 0.0, 0.4359], ["C", 0.6667, 0.1667, 0.4359], ["C", 0.8333, 0.5, 0.4359], ["C", 0.0, 0.8333, 0.4359], ["C", 0.0, 0.3333, 0.4359], ["Si", 0.1667, 0.6667, 0.398], ["Si", 0.3333, 0.0, 0.398], ["Si", 0.1667, 0.1667, 0.398], ["Si", 0.3333, 0.5, 0.398], ["Si", 0.5, 0.8333, 0.398], ["Si", 0.5, 0.3333, 0.398], ["Si", 0.6667, 0.6667, 0.398], ["Si", 0.8333, 0.0, 0.398], ["Si", 0.6667, 0.1667, 0.398], ["Si", 0.8333, 0.5, 0.398], ["Si", 0.0, 0.8333, 0.398], ["Si", 0.0, 0.3333, 0.398], ["C", 1.0, 0.5, 0.3855], ["C", 0.1667, 0.8333, 0.3855], ["C", 0.0, 0.0, 0.3855], ["C", 0.1667, 0.3333, 0.3855], ["C", 0.3333, 0.6667, 0.3855], ["C", 0.3333, 0.1667, 0.3855], ["C", 0.5, 0.5, 0.3855], ["C", 0.6667, 0.8333, 0.3855], ["C", 0.5, 1.0, 0.3855], ["C", 0.6667, 0.3333, 0.3855], ["C", 0.8333, 0.6667, 0.3855], ["C", 0.8333, 0.1667, 0.3855], ["Si", 1.0, 0.5, 0.3476], ["Si", 0.1667, 0.8333, 0.3476], ["Si", 0.0, 0.0, 0.3476], ["Si", 0.1667, 0.3333, 0.3476], ["Si", 0.3333, 0.6667, 0.3476], ["Si", 0.3333, 0.1667, 0.3476], ["Si", 0.5, 0.5, 0.3476], ["Si", 0.6667, 0.8333, 0.3476], ["Si", 0.5, 1.0, 0.3476], ["Si", 0.6667, 0.3333, 0.3476], ["Si", 0.8333, 0.6667, 0.3476], ["Si", 0.8333, 0.1667, 0.3476], ["C", 0.1667, 0.6667, 0.3349], ["C", 0.3333, 0.0, 0.3349], ["C", 0.1667, 0.1667, 0.3349], ["C", 0.3333, 0.5, 0.3349], ["C", 0.5, 0.8333, 0.3349], ["C", 0.5, 0.3333, 0.3349], ["C", 0.6667, 0.6667, 0.3349], ["C", 0.8333, 0.0, 0.3349], ["C", 0.6667, 0.1667, 0.3349], ["C", 0.8333, 0.5, 0.3349], ["C", 0.0, 0.8333, 0.3349], ["C", 0.0, 0.3333, 0.3349], ["H", 0.1667, 0.6667, 0.3135], ["H", 0.3333, 0.0, 0.3135], ["H", 0.1667, 0.1667, 0.3135], ["H", 0.3333, 0.5, 0.3135], ["H", 0.5, 0.8333, 0.3135], ["H", 0.5, 0.3333, 0.3135], ["H", 0.6667, 0.6667, 0.3135], ["H", 0.8333, 0.0, 0.3135], ["H", 0.6667, 0.1667, 0.3135], ["H", 0.8333, 0.5, 0.3135], ["H", 0.0, 0.8333, 0.3135], ["H", 0.0, 0.3333, 0.3135], ["Si", 1.0, 0.499, 0.9999], ["Si", 0.1659, 0.831, 0.0002], ["Si", 0.0005, 0.0006, 0.999], ["Si", 0.166, 0.3325, 0.0004], ["Si", 0.3338, 0.666, 0.9998], ["Si", 0.3311, 0.1665, 0.9996], ["Si", 0.4996, 0.4953, 0.0006], ["Si", 0.6678, 0.8331, 0.0015], ["Si", 0.4946, 1.0, 0.9993], ["Si", 0.6667, 0.334, 0.9969], ["Si", 0.8352, 0.6677, 0.0009], ["Si", 0.8326, 0.1664, 0.0008], ["C", 0.1677, 0.6649, 0.0126], ["C", 0.3309, 0.9999, 0.0128], ["C", 0.1659, 0.1662, 0.0126], ["C", 0.3339, 0.4993, 0.0124], ["C", 0.5002, 0.8346, 0.012], ["C", 0.5001, 0.3309, 0.0119], ["C", 0.6664, 0.6648, 0.0128], ["C", 0.8329, 0.9993, 0.0129], ["C", 0.6645, 0.1665, 0.0113], ["C", 0.8322, 0.4992, 0.012], ["C", 0.9999, 0.834, 0.0127], ["C", 0.9995, 0.3332, 0.0128], ["Si", 0.1669, 0.6663, 0.0504], ["Si", 0.3328, 0.0002, 0.0505], ["Si", 0.1665, 0.1662, 0.0504], ["Si", 0.3331, 0.4997, 0.0505], ["Si", 0.4999, 0.834, 0.0504], ["Si", 0.5002, 0.3327, 0.0501], ["Si", 0.6668, 0.6662, 0.0509], ["Si", 0.8334, 0.9999, 0.0507], ["Si", 0.666, 0.1669, 0.0499], ["Si", 0.8328, 0.4996, 0.0502], ["Si", 0.0002, 0.8337, 0.0505], ["Si", 0.0, 0.3336, 0.0506], ["C", 0.1667, 0.5, 0.063], ["C", 0.3333, 0.8333, 0.063], ["C", 0.1667, 1.0, 0.063], ["C", 0.3333, 0.3333, 0.063], ["C", 0.5, 0.6667, 0.063], ["C", 0.5, 0.1667, 0.063], ["C", 0.6667, 0.5, 0.063], ["C", 0.8333, 0.8333, 0.063], ["C", 0.6667, 1.0, 0.063], ["C", 0.8333, 0.3333, 0.063], ["C", 0.0, 0.6667, 0.063], ["C", 0.0, 0.1667, 0.063], ["Si", 0.1667, 0.5, 0.101], ["Si", 0.3333, 0.8333, 0.101], ["Si", 0.1667, 1.0, 0.101], ["Si", 0.3333, 0.3333, 0.101], ["Si", 0.5, 0.6667, 0.101], ["Si", 0.5, 0.1667, 0.101], ["Si", 0.6667, 0.5, 0.101], ["Si", 0.8333, 0.8333, 0.101], ["Si", 0.6667, 1.0, 0.101], ["Si", 0.8333, 0.3333, 0.101], ["Si", 0.0, 0.6667, 0.101], ["Si", 0.0, 0.1667, 0.101], ["C", 0.1667, 0.6667, 0.1136], ["C", 0.3333, 0.0, 0.1136], ["C", 0.1667, 0.1667, 0.1136], ["C", 0.3333, 0.5, 0.1136], ["C", 0.5, 0.8333, 0.1136], ["C", 0.5, 0.3333, 0.1136], ["C", 0.6667, 0.6667, 0.1136], ["C", 0.8333, 0.0, 0.1136], ["C", 0.6667, 0.1667, 0.1136], ["C", 0.8333, 0.5, 0.1136], ["C", 0.0, 0.8333, 0.1136], ["C", 0.0, 0.3333, 0.1136], ["Si", 0.1667, 0.6667, 0.1515], ["Si", 0.3333, 0.0, 0.1515], ["Si", 0.1667, 0.1667, 0.1515], ["Si", 0.3333, 0.5, 0.1515], ["Si", 0.5, 0.8333, 0.1515], ["Si", 0.5, 0.3333, 0.1515], ["Si", 0.6667, 0.6667, 0.1515], ["Si", 0.8333, 0.0, 0.1515], ["Si", 0.6667, 0.1667, 0.1515], ["Si", 0.8333, 0.5, 0.1515], ["Si", 0.0, 0.8333, 0.1515], ["Si", 0.0, 0.3333, 0.1515], ["C", 1.0, 0.5, 0.164], ["C", 0.1667, 0.8333, 0.164], ["C", 0.0, 0.0, 0.164], ["C", 0.1667, 0.3333, 0.164], ["C", 0.3333, 0.6667, 0.164], ["C", 0.3333, 0.1667, 0.164], ["C", 0.5, 0.5, 0.164], ["C", 0.6667, 0.8333, 0.164], ["C", 0.5, 1.0, 0.164], ["C", 0.6667, 0.3333, 0.164], ["C", 0.8333, 0.6667, 0.164], ["C", 0.8333, 0.1667, 0.164], ["Si", 1.0, 0.5, 0.202], ["Si", 0.1667, 0.8333, 0.202], ["Si", 0.0, 0.0, 0.202], ["Si", 0.1667, 0.3333, 0.202], ["Si", 0.3333, 0.6667, 0.202], ["Si", 0.3333, 0.1667, 0.202], ["Si", 0.5, 0.5, 0.202], ["Si", 0.6667, 0.8333, 0.202], ["Si", 0.5, 1.0, 0.202], ["Si", 0.6667, 0.3333, 0.202], ["Si", 0.8333, 0.6667, 0.202], ["Si", 0.8333, 0.1667, 0.202], ["C", 0.1667, 0.6667, 0.2146], ["C", 0.3333, 0.0, 0.2146], ["C", 0.1667, 0.1667, 0.2146], ["C", 0.3333, 0.5, 0.2146], ["C", 0.5, 0.8333, 0.2146], ["C", 0.5, 0.3333, 0.2146], ["C", 0.6667, 0.6667, 0.2146], ["C", 0.8333, 0.0, 0.2146], ["C", 0.6667, 0.1667, 0.2146], ["C", 0.8333, 0.5, 0.2146], ["C", 0.0, 0.8333, 0.2146], ["C", 0.0, 0.3333, 0.2146], ["H", 0.1667, 0.6667, 0.2361], ["H", 0.3333, 0.0, 0.2361], ["H", 0.1667, 0.1667, 0.2361], ["H", 0.3333, 0.5, 0.2361], ["H", 0.5, 0.8333, 0.2361], ["H", 0.5, 0.3333, 0.2361], ["H", 0.6667, 0.6667, 0.2361], ["H", 0.8333, 0.0, 0.2361], ["H", 0.6667, 0.1667, 0.2361], ["H", 0.8333, 0.5, 0.2361], ["H", 0.0, 0.8333, 0.2361], ["H", 0.0, 0.3333, 0.2361], ["O", 0.0142, 0.2207, 0.9191], ["Sr", 0.3045, 0.3227, 0.9288], ["Sr", 0.8733, 0.0436, 0.8834], ["O", 0.4984, 0.0222, 0.5828], ["Sr", 0.6696, 0.1397, 0.9359], ["O", 0.7468, 0.2364, 0.7931], ["Sr", 0.1787, 0.6865, 0.6121], ["Al", 0.8793, 0.7829, 0.675], ["O", 0.6753, 0.8448, 0.5825], ["O", 0.7922, 0.0167, 0.6294], ["O", 0.9398, 0.2589, 0.8569], ["O", 0.8241, 0.7038, 0.6436], ["Al", 0.2866, 0.9267, 0.7573], ["Sr", 0.6105, 0.7554, 0.6413], ["Sr", 0.5363, 0.0019, 0.7951], ["N", 0.6862, 0.8237, 0.739], ["O", 0.1608, 0.9437, 0.7359], ["Sr", 0.2613, 0.0852, 0.8311], ["O", 0.4876, 0.6212, 0.9206], ["N", 0.3446, 0.6824, 0.5832], ["O", 0.5028, 0.5014, 0.9672], ["O", 0.8441, 0.1688, 0.9679], ["Sr", 0.3815, 0.2998, 0.6251], ["Sr", 0.7064, 0.5059, 0.9258], ["O", 0.302, 0.983, 0.9183], ["Sr", 0.5793, 0.2346, 0.7484], ["O", 0.9904, 0.3733, 0.6672], ["Al", 0.308, 0.9962, 0.9531], ["N", 0.5141, 0.5063, 0.5867], ["O", 0.2062, 0.7428, 0.7666], ["Sr", 0.3162, 0.3805, 0.7121], ["Al", 0.9975, 0.174, 0.9528], ["N", 0.8263, 0.353, 0.7224], ["O", 0.6963, 0.9092, 0.8023], ["N", 0.4869, 0.6126, 0.6938], ["Sr", 0.3012, 0.6447, 0.6734], ["Sr", 0.9642, 0.127, 0.6677], ["O", 0.1561, 0.3213, 0.9676], ["O", 0.667, 0.8114, 0.9674], ["Sr", 0.9379, 0.2868, 0.7617], ["Al", 0.7736, 0.8807, 0.7727], ["O", 0.6365, 0.7865, 0.8679], ["N", 0.1652, 0.8258, 0.966], ["O", 0.9401, 0.0533, 0.7693], ["N", 0.3791, 0.4567, 0.7628], ["O", 0.981, 0.6367, 0.9193], ["Al", 0.5044, 0.6553, 0.9547], ["Al", 0.8381, 0.8421, 0.9505], ["O", 0.1371, 0.1892, 0.6367], ["Al", 0.6265, 0.7792, 0.9029], ["O", 0.3271, 0.1592, 0.9663], ["Al", 0.335, 0.0126, 0.5943], ["Sr", 0.3186, 0.015, 0.6921], ["Sr", 0.6859, 0.4157, 0.6839], ["O", 0.4712, 0.9987, 0.9664], ["Sr", 0.587, 0.0889, 0.6327], ["Sr", 0.4236, 0.7849, 0.8532], ["Sr", 0.0245, 0.3258, 0.6174], ["O", 0.2295, 0.6102, 0.8811], ["Sr", 0.7545, 0.5159, 0.6085], ["Al", 0.3623, 0.5367, 0.5962], ["N", 0.803, 0.8096, 0.9156], ["Sr", 0.9856, 0.4245, 0.8981], ["N", 0.1654, 0.8595, 0.5844], ["Al", 0.0089, 0.6664, 0.9534], ["Al", 0.817, 0.0033, 0.5956], ["O", 0.0135, 0.972, 0.8538], ["Sr", 0.3782, 0.693, 0.7444], ["Sr", 0.0683, 0.9496, 0.6248], ["O", 0.2, 0.3651, 0.5832], ["O", 0.3564, 0.667, 0.9668], ["Sr", 0.2391, 0.3985, 0.858], ["N", 0.9863, 0.0046, 0.9648], ["O", 0.8329, 0.163, 0.5822], ["O", 0.4625, 0.2676, 0.7091], ["O", 0.7954, 0.7314, 0.7829], ["N", 0.9685, 0.499, 0.5878], ["O", 0.3331, 0.0566, 0.7843], ["Sr", 0.9477, 0.1055, 0.8195], ["O", 0.0575, 0.9199, 0.6774], ["O", 0.668, 0.3379, 0.9645], ["Sr", 0.6867, 0.7139, 0.8268], ["O", 0.4783, 0.9166, 0.6707], ["O", 0.4147, 0.5864, 0.8227], ["O", 0.3434, 0.2769, 0.8833], ["O", 0.7779, 0.8768, 0.6828], ["Sr", 0.3164, 0.7514, 0.9217], ["Sr", 0.9644, 0.9759, 0.7238], ["N", 0.46, 0.9776, 0.7402], ["O", 0.9999, 0.5111, 0.9673], ["Sr", 0.6422, 0.009, 0.7086], ["O", 0.974, 0.0026, 0.5831], ["O", 0.1488, 0.5494, 0.7137], ["O", 0.4818, 0.0489, 0.843], ["O", 0.8041, 0.6731, 0.7049], ["O", 0.6231, 0.3283, 0.639], ["O", 0.8489, 0.6826, 0.9664], ["Sr", 0.0444, 0.861, 0.8954], ["Al", 0.9907, 0.3814, 0.7029], ["O", 0.3444, 0.1724, 0.5817], ["Sr", 0.6391, 0.5687, 0.7525], ["Sr", 0.2104, 0.1724, 0.7668], ["Sr", 0.0135, 0.6556, 0.7352], ["O", 0.0287, 0.2351, 0.7143], ["O", 0.3317, 0.0261, 0.629], ["Sr", 0.4667, 0.148, 0.8861], ["Sr", 0.7383, 0.2672, 0.8408], ["Al", 0.3374, 0.4491, 0.7982], ["N", 0.2107, 0.2731, 0.8122], ["Al", 0.6623, 0.7363, 0.7061], ["O", 0.7132, 0.3157, 0.8981], ["O", 0.5746, 0.9136, 0.9089], ["O", 0.3394, 0.547, 0.6312]]}, "structure_after_r2scan": {"lattice_angstrom": [[9.228, 5.328, 0.0], [-9.228, 5.328, 0.0], [0.0, 0.0, 49.869]], "sites_fractional": [["Si", 0.9995, 0.5018, 0.5544], ["Si", 0.1666, 0.8343, 0.5511], ["Si", 0.9981, 0.0031, 0.55], ["Si", 0.1726, 0.3404, 0.5505], ["Si", 0.3343, 0.6714, 0.5509], ["Si", 0.3328, 0.1672, 0.5496], ["Si", 0.5026, 0.502, 0.553], ["Si", 0.6641, 0.8351, 0.5496], ["Si", 0.4995, 0.0016, 0.5499], ["Si", 0.6654, 0.3331, 0.5425], ["Si", 0.8344, 0.6715, 0.5423], ["Si", 0.8382, 0.1717, 0.5495], ["C", 0.1636, 0.6669, 0.5379], ["C", 0.3341, 0.0019, 0.5366], ["C", 0.1666, 0.1686, 0.5378], ["C", 0.3382, 0.5035, 0.5371], ["C", 0.5014, 0.8378, 0.5369], ["C", 0.4995, 0.3353, 0.5373], ["C", 0.6654, 0.6681, 0.5374], ["C", 0.8325, 0.002, 0.5365], ["C", 0.6691, 0.1679, 0.537], ["C", 0.8335, 0.5022, 0.5372], ["C", 0.0012, 0.8376, 0.537], ["C", 0.0028, 0.3379, 0.5382], ["Si", 0.1664, 0.6659, 0.5003], ["Si", 0.3331, 0.999, 0.4993], ["Si", 0.1661, 0.1669, 0.4997], ["Si", 0.3341, 0.5007, 0.4998], ["Si", 0.4995, 0.8341, 0.4994], ["Si", 0.4988, 0.3335, 0.4987], ["Si", 0.6652, 0.6668, 0.4987], ["Si", 0.8335, 0.0008, 0.4991], ["Si", 0.6666, 0.1657, 0.4984], ["Si", 0.8343, 0.5004, 0.498], ["Si", 0.0009, 0.8347, 0.4986], ["Si", 0.0021, 0.3351, 0.5], ["C", 0.1667, 0.5, 0.4865], ["C", 0.3333, 0.8333, 0.4865], ["C", 0.1667, 1.0, 0.4865], ["C", 0.3333, 0.3333, 0.4865], ["C", 0.5, 0.6667, 0.4865], ["C", 0.5, 0.1667, 0.4865], ["C", 0.6667, 0.5, 0.4865], ["C", 0.8333, 0.8333, 0.4865], ["C", 0.6667, 1.0, 0.4865], ["C", 0.8333, 0.3333, 0.4865], ["C", 0.0, 0.6667, 0.4865], ["C", 0.0, 0.1667, 0.4865], ["Si", 0.1667, 0.5, 0.4485], ["Si", 0.3333, 0.8333, 0.4485], ["Si", 0.1667, 1.0, 0.4485], ["Si", 0.3333, 0.3333, 0.4485], ["Si", 0.5, 0.6667, 0.4485], ["Si", 0.5, 0.1667, 0.4485], ["Si", 0.6667, 0.5, 0.4485], ["Si", 0.8333, 0.8333, 0.4485], ["Si", 0.6667, 1.0, 0.4485], ["Si", 0.8333, 0.3333, 0.4485], ["Si", 0.0, 0.6667, 0.4485], ["Si", 0.0, 0.1667, 0.4485], ["C", 0.1667, 0.6667, 0.4359], ["C", 0.3333, 0.0, 0.4359], ["C", 0.1667, 0.1667, 0.4359], ["C", 0.3333, 0.5, 0.4359], ["C", 0.5, 0.8333, 0.4359], ["C", 0.5, 0.3333, 0.4359], ["C", 0.6667, 0.6667, 0.4359], ["C", 0.8333, 0.0, 0.4359], ["C", 0.6667, 0.1667, 0.4359], ["C", 0.8333, 0.5, 0.4359], ["C", 0.0, 0.8333, 0.4359], ["C", 0.0, 0.3333, 0.4359], ["Si", 0.1667, 0.6667, 0.398], ["Si", 0.3333, 0.0, 0.398], ["Si", 0.1667, 0.1667, 0.398], ["Si", 0.3333, 0.5, 0.398], ["Si", 0.5, 0.8333, 0.398], ["Si", 0.5, 0.3333, 0.398], ["Si", 0.6667, 0.6667, 0.398], ["Si", 0.8333, 0.0, 0.398], ["Si", 0.6667, 0.1667, 0.398], ["Si", 0.8333, 0.5, 0.398], ["Si", 0.0, 0.8333, 0.398], ["Si", 0.0, 0.3333, 0.398], ["C", 1.0, 0.5, 0.3855], ["C", 0.1667, 0.8333, 0.3855], ["C", 0.0, 0.0, 0.3855], ["C", 0.1667, 0.3333, 0.3855], ["C", 0.3333, 0.6667, 0.3855], ["C", 0.3333, 0.1667, 0.3855], ["C", 0.5, 0.5, 0.3855], ["C", 0.6667, 0.8333, 0.3855], ["C", 0.5, 1.0, 0.3855], ["C", 0.6667, 0.3333, 0.3855], ["C", 0.8333, 0.6667, 0.3855], ["C", 0.8333, 0.1667, 0.3855], ["Si", 1.0, 0.5, 0.3476], ["Si", 0.1667, 0.8333, 0.3476], ["Si", 0.0, 0.0, 0.3476], ["Si", 0.1667, 0.3333, 0.3476], ["Si", 0.3333, 0.6667, 0.3476], ["Si", 0.3333, 0.1667, 0.3476], ["Si", 0.5, 0.5, 0.3476], ["Si", 0.6667, 0.8333, 0.3476], ["Si", 0.5, 1.0, 0.3476], ["Si", 0.6667, 0.3333, 0.3476], ["Si", 0.8333, 0.6667, 0.3476], ["Si", 0.8333, 0.1667, 0.3476], ["C", 0.1667, 0.6667, 0.3349], ["C", 0.3333, 0.0, 0.3349], ["C", 0.1667, 0.1667, 0.3349], ["C", 0.3333, 0.5, 0.3349], ["C", 0.5, 0.8333, 0.3349], ["C", 0.5, 0.3333, 0.3349], ["C", 0.6667, 0.6667, 0.3349], ["C", 0.8333, 0.0, 0.3349], ["C", 0.6667, 0.1667, 0.3349], ["C", 0.8333, 0.5, 0.3349], ["C", 0.0, 0.8333, 0.3349], ["C", 0.0, 0.3333, 0.3349], ["H", 0.1667, 0.6667, 0.3135], ["H", 0.3333, 0.0, 0.3135], ["H", 0.1667, 0.1667, 0.3135], ["H", 0.3333, 0.5, 0.3135], ["H", 0.5, 0.8333, 0.3135], ["H", 0.5, 0.3333, 0.3135], ["H", 0.6667, 0.6667, 0.3135], ["H", 0.8333, 0.0, 0.3135], ["H", 0.6667, 0.1667, 0.3135], ["H", 0.8333, 0.5, 0.3135], ["H", 0.0, 0.8333, 0.3135], ["H", 0.0, 0.3333, 0.3135], ["Si", 0.9994, 0.4967, 0.0002], ["Si", 0.1654, 0.8289, 0.9999], ["Si", 0.9998, 0.9983, 0.9988], ["Si", 0.1646, 0.33, 0.0003], ["Si", 0.3334, 0.664, 1.0], ["Si", 0.3312, 0.1642, 0.9996], ["Si", 0.4992, 0.4935, 0.0008], ["Si", 0.6675, 0.8313, 0.0018], ["Si", 0.4955, 0.9978, 0.9997], ["Si", 0.6662, 0.3314, 0.997], ["Si", 0.8348, 0.6648, 0.001], ["Si", 0.8321, 0.1645, 0.0007], ["C", 0.1675, 0.6633, 0.0127], ["C", 0.3309, 0.9978, 0.0128], ["C", 0.1658, 0.1644, 0.0124], ["C", 0.3327, 0.497, 0.0124], ["C", 0.4999, 0.8324, 0.0122], ["C", 0.4998, 0.329, 0.0119], ["C", 0.6665, 0.6631, 0.0129], ["C", 0.8327, 0.9978, 0.0129], ["C", 0.6647, 0.1647, 0.0114], ["C", 0.8316, 0.4969, 0.0121], ["C", 0.9997, 0.8321, 0.0127], ["C", 0.9989, 0.3313, 0.0129], ["Si", 0.167, 0.666, 0.0504], ["Si", 0.3326, 0.9997, 0.0504], ["Si", 0.1664, 0.1658, 0.0502], ["Si", 0.3326, 0.499, 0.0504], ["Si", 0.4999, 0.8336, 0.0504], ["Si", 0.5001, 0.3322, 0.0501], ["Si", 0.6669, 0.6658, 0.0508], ["Si", 0.8333, 0.9996, 0.0506], ["Si", 0.6661, 0.1666, 0.0499], ["Si", 0.8326, 0.4991, 0.0501], ["Si", 0.0002, 0.8336, 0.0504], ["Si", 0.9999, 0.3333, 0.0505], ["C", 0.1667, 0.5, 0.063], ["C", 0.3333, 0.8333, 0.063], ["C", 0.1667, 1.0, 0.063], ["C", 0.3333, 0.3333, 0.063], ["C", 0.5, 0.6667, 0.063], ["C", 0.5, 0.1667, 0.063], ["C", 0.6667, 0.5, 0.063], ["C", 0.8333, 0.8333, 0.063], ["C", 0.6667, 1.0, 0.063], ["C", 0.8333, 0.3333, 0.063], ["C", 0.0, 0.6667, 0.063], ["C", 0.0, 0.1667, 0.063], ["Si", 0.1667, 0.5, 0.101], ["Si", 0.3333, 0.8333, 0.101], ["Si", 0.1667, 1.0, 0.101], ["Si", 0.3333, 0.3333, 0.101], ["Si", 0.5, 0.6667, 0.101], ["Si", 0.5, 0.1667, 0.101], ["Si", 0.6667, 0.5, 0.101], ["Si", 0.8333, 0.8333, 0.101], ["Si", 0.6667, 1.0, 0.101], ["Si", 0.8333, 0.3333, 0.101], ["Si", 0.0, 0.6667, 0.101], ["Si", 0.0, 0.1667, 0.101], ["C", 0.1667, 0.6667, 0.1136], ["C", 0.3333, 0.0, 0.1136], ["C", 0.1667, 0.1667, 0.1136], ["C", 0.3333, 0.5, 0.1136], ["C", 0.5, 0.8333, 0.1136], ["C", 0.5, 0.3333, 0.1136], ["C", 0.6667, 0.6667, 0.1136], ["C", 0.8333, 0.0, 0.1136], ["C", 0.6667, 0.1667, 0.1136], ["C", 0.8333, 0.5, 0.1136], ["C", 0.0, 0.8333, 0.1136], ["C", 0.0, 0.3333, 0.1136], ["Si", 0.1667, 0.6667, 0.1515], ["Si", 0.3333, 0.0, 0.1515], ["Si", 0.1667, 0.1667, 0.1515], ["Si", 0.3333, 0.5, 0.1515], ["Si", 0.5, 0.8333, 0.1515], ["Si", 0.5, 0.3333, 0.1515], ["Si", 0.6667, 0.6667, 0.1515], ["Si", 0.8333, 0.0, 0.1515], ["Si", 0.6667, 0.1667, 0.1515], ["Si", 0.8333, 0.5, 0.1515], ["Si", 0.0, 0.8333, 0.1515], ["Si", 0.0, 0.3333, 0.1515], ["C", 1.0, 0.5, 0.164], ["C", 0.1667, 0.8333, 0.164], ["C", 0.0, 0.0, 0.164], ["C", 0.1667, 0.3333, 0.164], ["C", 0.3333, 0.6667, 0.164], ["C", 0.3333, 0.1667, 0.164], ["C", 0.5, 0.5, 0.164], ["C", 0.6667, 0.8333, 0.164], ["C", 0.5, 1.0, 0.164], ["C", 0.6667, 0.3333, 0.164], ["C", 0.8333, 0.6667, 0.164], ["C", 0.8333, 0.1667, 0.164], ["Si", 1.0, 0.5, 0.202], ["Si", 0.1667, 0.8333, 0.202], ["Si", 0.0, 0.0, 0.202], ["Si", 0.1667, 0.3333, 0.202], ["Si", 0.3333, 0.6667, 0.202], ["Si", 0.3333, 0.1667, 0.202], ["Si", 0.5, 0.5, 0.202], ["Si", 0.6667, 0.8333, 0.202], ["Si", 0.5, 1.0, 0.202], ["Si", 0.6667, 0.3333, 0.202], ["Si", 0.8333, 0.6667, 0.202], ["Si", 0.8333, 0.1667, 0.202], ["C", 0.1667, 0.6667, 0.2146], ["C", 0.3333, 0.0, 0.2146], ["C", 0.1667, 0.1667, 0.2146], ["C", 0.3333, 0.5, 0.2146], ["C", 0.5, 0.8333, 0.2146], ["C", 0.5, 0.3333, 0.2146], ["C", 0.6667, 0.6667, 0.2146], ["C", 0.8333, 0.0, 0.2146], ["C", 0.6667, 0.1667, 0.2146], ["C", 0.8333, 0.5, 0.2146], ["C", 0.0, 0.8333, 0.2146], ["C", 0.0, 0.3333, 0.2146], ["H", 0.1667, 0.6667, 0.2361], ["H", 0.3333, 0.0, 0.2361], ["H", 0.1667, 0.1667, 0.2361], ["H", 0.3333, 0.5, 0.2361], ["H", 0.5, 0.8333, 0.2361], ["H", 0.5, 0.3333, 0.2361], ["H", 0.6667, 0.6667, 0.2361], ["H", 0.8333, 0.0, 0.2361], ["H", 0.6667, 0.1667, 0.2361], ["H", 0.8333, 0.5, 0.2361], ["H", 0.0, 0.8333, 0.2361], ["H", 0.0, 0.3333, 0.2361], ["O", 0.0037, 0.2074, 0.9185], ["Sr", 0.3128, 0.3263, 0.931], ["Sr", 0.8614, 0.0258, 0.8839], ["O", 0.4991, 0.0196, 0.5826], ["Sr", 0.668, 0.1313, 0.9355], ["O", 0.7273, 0.1905, 0.7908], ["Sr", 0.1785, 0.6813, 0.6124], ["Al", 0.8716, 0.7518, 0.6722], ["O", 0.6755, 0.8402, 0.5822], ["O", 0.7943, 0.0026, 0.6286], ["O", 0.9306, 0.2296, 0.8544], ["O", 0.8256, 0.6954, 0.6393], ["Al", 0.2815, 0.8778, 0.7554], ["Sr", 0.6088, 0.7435, 0.6365], ["Sr", 0.5294, 0.9511, 0.7939], ["N", 0.6933, 0.7763, 0.7391], ["O", 0.1573, 0.8974, 0.7341], ["Sr", 0.2492, 0.0226, 0.8281], ["O", 0.4808, 0.6146, 0.9212], ["N", 0.3451, 0.6757, 0.5839], ["O", 0.5025, 0.4999, 0.9676], ["O", 0.8428, 0.165, 0.9679], ["Sr", 0.3811, 0.2902, 0.6265], ["Sr", 0.7078, 0.4965, 0.9255], ["O", 0.3143, 0.9794, 0.9185], ["Sr", 0.571, 0.1872, 0.7481], ["O", 0.9304, 0.3104, 0.6689], ["Al", 0.3133, 0.9921, 0.9534], ["N", 0.5096, 0.5004, 0.587], ["O", 0.2002, 0.6953, 0.7656], ["Sr", 0.3073, 0.3361, 0.7107], ["Al", 0.9945, 0.1686, 0.9525], ["N", 0.822, 0.3204, 0.7255], ["O", 0.6948, 0.8655, 0.8023], ["N", 0.4746, 0.5771, 0.6971], ["Sr", 0.3072, 0.6207, 0.6741], ["Sr", 0.9495, 0.0899, 0.6681], ["O", 0.1515, 0.3165, 0.9674], ["O", 0.6665, 0.809, 0.9677], ["Sr", 0.9247, 0.2343, 0.7621], ["Al", 0.7738, 0.8312, 0.7734], ["O", 0.6297, 0.7568, 0.8678], ["N", 0.1651, 0.8234, 0.9656], ["O", 0.941, 0.0032, 0.7701], ["N", 0.3713, 0.4096, 0.7627], ["O", 0.9867, 0.6298, 0.9192], ["Al", 0.5047, 0.6537, 0.955], ["Al", 0.8355, 0.8349, 0.9509], ["O", 0.136, 0.1789, 0.6389], ["Al", 0.6228, 0.7629, 0.9028], ["O", 0.3278, 0.1539, 0.9664], ["Al", 0.3354, 0.0073, 0.5945], ["Sr", 0.3122, 0.9794, 0.6903], ["Sr", 0.6959, 0.3708, 0.6839], ["O", 0.4741, 0.9947, 0.9668], ["Sr", 0.5903, 0.0761, 0.6319], ["Sr", 0.4161, 0.7491, 0.8523], ["Sr", 0.0228, 0.3126, 0.6194], ["O", 0.2278, 0.5859, 0.8809], ["Sr", 0.749, 0.5001, 0.6075], ["Al", 0.3518, 0.5218, 0.596], ["N", 0.799, 0.7959, 0.9162], ["Sr", 0.9831, 0.4115, 0.8961], ["N", 0.1662, 0.8549, 0.5843], ["Al", 0.0098, 0.6613, 0.9534], ["Al", 0.8191, 0.9985, 0.5947], ["O", 0.0233, 0.9548, 0.8564], ["Sr", 0.3732, 0.6431, 0.744], ["Sr", 0.066, 0.9396, 0.6241], ["O", 0.1923, 0.3551, 0.5831], ["O", 0.3564, 0.6646, 0.967], ["Sr", 0.2342, 0.3591, 0.8584], ["N", 0.9848, 0.9999, 0.9644], ["O", 0.8318, 0.1583, 0.5823], ["O", 0.4587, 0.2271, 0.708], ["O", 0.7839, 0.6768, 0.785], ["N", 0.9668, 0.4936, 0.5875], ["O", 0.3266, 0.005, 0.7826], ["Sr", 0.948, 0.0627, 0.8205], ["O", 0.049, 0.8916, 0.6758], ["O", 0.6673, 0.3327, 0.9645], ["Sr", 0.6691, 0.6641, 0.8278], ["O", 0.4779, 0.8852, 0.6676], ["O", 0.404, 0.5428, 0.8222], ["O", 0.3624, 0.2832, 0.8873], ["O", 0.7646, 0.8361, 0.6818], ["Sr", 0.3148, 0.7399, 0.9209], ["Sr", 0.961, 0.9332, 0.7233], ["N", 0.4557, 0.9283, 0.7388], ["O", 0.9993, 0.5075, 0.9676], ["Sr", 0.6339, 0.9591, 0.7072], ["O", 0.976, 0.9989, 0.5827], ["O", 0.1371, 0.5057, 0.7109], ["O", 0.475, 0.0175, 0.8418], ["O", 0.7982, 0.63, 0.7004], ["O", 0.6214, 0.3124, 0.6381], ["O", 0.8496, 0.6781, 0.9666], ["Sr", 0.0514, 0.8648, 0.8991], ["Al", 0.9736, 0.3364, 0.704], ["O", 0.3436, 0.1669, 0.5822], ["Sr", 0.6315, 0.5198, 0.7528], ["Sr", 0.2078, 0.1278, 0.7665], ["Sr", 0.0061, 0.6084, 0.7348], ["O", 0.0159, 0.1934, 0.7144], ["O", 0.3317, 0.0158, 0.6293], ["Sr", 0.4675, 0.139, 0.8846], ["Sr", 0.7295, 0.2362, 0.8371], ["Al", 0.3324, 0.4021, 0.7984], ["N", 0.2132, 0.2252, 0.8128], ["Al", 0.6594, 0.6914, 0.7056], ["O", 0.7133, 0.306, 0.8973], ["O", 0.5812, 0.9053, 0.9077], ["O", 0.3208, 0.5232, 0.6308]]}, "definitions": "The barrier for holes is the channel's valence edge less the insulator's, and that for electrons is the insulator's conduction edge less the channel's. By our own rule, the glass's valence edge passes over one filled level for every 20 anions, which in oxides usually puts it 0.2 to 0.7 eV under the highest, and with nitrogen can put it further. Its conduction edge passes over up to as many empty levels that are spread over fewer than ten atoms.", "run_times": ["r²SCAN and HSE06 on the channel's crystal (8 atoms): 8 s on 16 vCPUs (Intel Xeon).", "melt, quench and vibrations of the glass with PET-MAD, 6 runs (110 atoms): 1,817 to 2,753 s each on 4 vCPUs (AMD EPYC).", "r²SCAN relaxation of the glass in the DFT code, 6 runs (110 atoms): 222 to 830 s each on 16 vCPUs (AMD EPYC, Intel Xeon).", "levels of the glass in the DFT code, once with HSE06 and twice with dielectric-dependent PBE0, 6 runs (110 atoms): 253 to 592 s each on 16 vCPUs (AMD EPYC, Intel Xeon).", "melt and quench of the insulator on the channel with PET-MAD, 10 runs (281 atoms): 626 to 1,170 s each on 16 vCPUs (AMD EPYC, Intel Xeon).", "r²SCAN relaxation of the stack in the DFT code, 10 runs (377 atoms): 323 to 743 s each on 16 vCPUs (AMD EPYC, Intel Xeon)."]}